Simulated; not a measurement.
{"formula": "Pb3Te2S", "space_group": "Immm", "property": "spin–orbit splittings at the band edges", "method": {"name": "r²SCAN with spin–orbit coupling", "program": "dft", "known_error": "In our tests on 11 semiconductors with no atom heavier than tellurium, r²SCAN's split-off energies were typically 5% under the measured ones (in Carrier and Wei, arXiv:cond-mat/0403409), while its gaps are usually too narrow, and its spin splittings have had only one test against measurement (Sakano et al., arXiv:1205.3005)."}, "notes": ["The bands, and so the gap, were made self-consistent with spin–orbit coupling, with no atom moved.", "The crystal has an inversion, which with time reversal keeps every level twofold, so no band's spins are split.", "Coordinates of k are in the reciprocal axes of the conventional cell.", "The remaining notes are on the crystal's structure and ground state.", "The ground state's two gaps alone don't show whether spin–orbit coupling has inverted the bands.", "Without spin–orbit coupling, the gap in r²SCAN+rVV10 of a compound of Pb, Bi or Po can be far wider than the real one, as it is in PbTe and Bi₂Te₃.", "With spin–orbit coupling a gap in r²SCAN+rVV10 is usually too narrow, unless the bands are inverted, so it needn't be nearer the real one than the gap without."], "caution": "Some of these results are doubtful; see the notes after them.", "values": {"r²SCAN_gap_without_the_coupling_eV": 0.75, "r²SCAN_gap_with_the_coupling_eV": 0.07, "valence_top_at": "zone-boundary point k = (0.5, 0.5, 0)", "conduction_bottom_at": "zone-boundary point k = (0, 0.5, 0.5)", "valence_spin_splitting_meV": 0, "valence_spin_splitting_coefficient_α_eV_Å": 0, "conduction_spin_splitting_meV": 0, "conduction_spin_splitting_coefficient_α_eV_Å": 0}, "structure": {"cell": {"a": 4.445, "b": 6.347, "c": 13.382}, "sites": [["Pb", "2a", 0, 0, 0], ["Pb", "4i", 0, 0, 0.3506], ["Te", "4j", 0.5, 0, 0.1731], ["S", "2d", 0.5, 0, 0.5]], "relaxed_in": "r²SCAN+rVV10", "starting_structure": "a calculated one from the Alexandria database"}, "ground_state": {"method": "r²SCAN+rVV10", "program": "dft", "energy_above_hull_meV_per_atom": 37, "magnetic_order": "none"}, "notes_on_the_results": {"notes": ["In so narrow a gap the coupling may have inverted the bands, which this calculation doesn't check.", "Without the coupling, the conduction edge at the zone-boundary point k = (0, 0.5, 0.5) has three levels within 931 meV. With it, the second pair of levels there lies 1.32 eV higher than the first, and the third 1.94 eV higher. The closest fit to one threefold level has a split-off energy of 1.44 eV. That doesn't count as a value, since levels so far apart may be unrelated, and fit by chance.", "Without the coupling, the valence edge isn't a threefold level that lies clear of the other bands, so it gets no split-off energy."]}, "run_times": {"this_property": ["r²SCAN single point, 2 runs (6 atoms): 6 s (48 k-points) and 7 s (192 k-points) on 4 vCPUs (Intel Xeon).", "r²SCAN single point with band energies, 2 runs (6 atoms, 135 k-points): 9 s (bands at 28 k-points) and 17 s (bands at 110 k-points) on 4 vCPUs (Intel Xeon).", "r²SCAN+SOC single point with band energies (6 atoms, 72 k-points, with a search for the band edges over many further k-points): 7 s on 16 vCPUs (Intel Xeon).", "Together these used 4.5 vCPU-minutes."]}}